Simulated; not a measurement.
{"formula": "VMoF6", "space_group": "R-3", "property": "refractive index and optical absorption", "method": {"name": "r²SCAN+U by independent particles, moved to HSE06's gap, without excitons, local fields, phonons or spin–orbit coupling", "program": "dft", "known_error": "We have no test on magnets, and in our tests on 54 other crystals with direct gaps over 1.2 eV, it missed the refractive index measured below the gap by 3% on average."}, "notes": ["In a magnet one shift for all transitions is crude, and those within an ion's own shell, which colour many such crystals, are missing.", "The onsets share the error of HSE06's gap. In our tests on 44 magnetic insulators of 3d metals, HSE06 missed the measured gap, mostly an edge of absorption, by 0.7 eV on average, and was usually too wide.", "Coordinates of k are in the reciprocal axes of the conventional cell.", "The remaining notes are on the crystal's structure and ground state.", "The gap in r²SCAN+U may be too narrow, but a U on Mo or W can also open a gap in a crystal that is really a metal.", "r²SCAN+U can choose the wrong magnetic order, or give one to a crystal that really has none."], "values": {"refractive_index_at_long_wavelengths": 1.64, "electronic_permittivity": 2.67, "refractive_index_at_589_nm": 1.68, "refractive_index_at_589_nm_by_polarisation": {"across c": 1.68, "along c": 1.69}, "birefringence_at_long_wavelengths": 0.013, "birefringence_at_589_nm": 0.017, "abbe_number": 9.9, "onset_of_direct_absorption_at_1_per_μm_eV": 2.76, "onset_above_band_gap_eV": 0.09, "onset_of_direct_absorption_at_10_per_μm_eV": 2.82, "direct_absorption_at_589_nm_per_μm": 0, "efficiency_of_an_ideal_solar_cell_0.5_μm_thick_by_direct_absorption_percent": 5.2}, "structure": {"cell": {"a": 5.121, "c": 13.947}, "sites": [["V", "3a", 0, 0, 0], ["Mo", "3b", 0, 0, 0.5], ["F", "18f", 0.0134, 0.3718, 0.748]], "relaxed_in": "r²SCAN+U (U = 1 eV on V and 2.7 eV on Mo)", "starting_structure": "a guess, made by putting other elements into another crystal's structure, and relaxing or resizing it with learned potentials"}, "ground_state": {"method": "r²SCAN+U", "program": "dft", "energy_above_hull_meV_per_atom": 0, "magnetic_order": "ferromagnetic"}, "notes_on_the_results": {"notes": ["Every transition is moved up by 1.04 eV, which makes the least direct gap 2.76 eV, as in HSE06. The band gap in HSE06 is 2.67 eV, and without phonons nothing is absorbed between the two.", "The transition across r²SCAN+U's least direct gap, at a point near k = (0.46, −0.38, 1.19), is forbidden or nearly so: its Kane energy 2|p|²/m is under 0.01 eV. No transition at that point up to 3.0 eV higher has a mean Kane energy of 1 eV. But absorption is strong just above that gap, so the transition across the least direct gap doesn't describe the edge.", "Up to 10 eV, the mean ε₂, smoothed, has 5 peaks, of which the lowest in energy and the most prominent are 1.6 at 3.5 eV, 0.87 at 5.8 eV, 0.82 at 6.9 eV and 0.93 at 8.1 eV.", "Sunlight (AM1.5G) offers 4.3 mA/cm² above the band gap of 2.67 eV, of which a film 500 nm thick on a mirror, with no reflection at its front, absorbs 2.4 by direct transitions. With only the radiative loss of a perfect absorber with that gap, a film's efficiency would be 5.2%."]}, "run_times": {"this_property": ["HSE06 single point with band energies (8 atoms, 4×4×4 k-mesh, bands at 2 k-points, spin-polarised): 18 s on 16 vCPUs (AMD EPYC).", "r²SCAN+U single point with independent-particle optics, 2 runs (8 atoms, 8×8×8 k-mesh, spin-polarised): 18 s (1 k-point for the optics, 22 empty bands) and 94 s (34 empty bands) on 16 vCPUs (AMD EPYC).", "Together these used 35 vCPU-minutes."]}}